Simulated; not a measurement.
{"formula": "La3Pd4Ga2", "space_group": "C2/m", "property": "Bader charges", "method": {"name": "r²SCAN, with Bader's analysis of the density", "program": "our DFT code", "known_error": "In our tests on over 100 crystals, our DFT code's and VASP's mean charges of an element differed by 0.01 e in the median, and by about 0.3 e at most, in perchlorates, where our DFT code's match a calculation with all the electrons."}, "notes": ["Sites are numbered by element in the order of the structure's list, and are given only where an element's atoms differ by 0.05 e or more.", "A Bader charge is not an oxidation state: in a salt it's usually smaller, and in an alloy it also counts how the atoms share the space.", "Our own script averages the atoms' charges, and gives any maximum of the density on a bond between two like atoms of a non-metal or metalloid to those atoms.", "Electrons between the atoms, as in an electride, count as an atom's unless the density has a maximum there."], "values": {"mean_charges_e": {"La": 1.43, "Pd": -1.0, "Ga": -0.15}, "charges_of_unlike_sites_e": {"La1": 1.54, "La2": 1.38, "Pd1": -1.09, "Pd2": -0.92}, "mean_basin_volumes_Å3": {"La": 23.1, "Pd": 22.8, "Ga": 19.7}}, "structure": {"cell": {"a": 10.37, "b": 4.443, "c": 8.781, "beta": 98.74}, "sites": [["La", "2a", 0, 0, 0], ["La", "4i", 0.3798, 0, 0.6184], ["Pd", "4i", 0.0885, 0, 0.6396], ["Pd", "4i", 0.278, 0, 0.9133], ["Ga", "4i", 0.3127, 0, 0.2166]], "relaxed_in": "r²SCAN", "starting_structure": "a calculated one from the Alexandria database"}, "ground_state": {"method": "r²SCAN", "program": "our DFT code", "energy_above_hull_meV_per_atom": 41, "magnetic_order": "none"}, "notes_on_the_results": {"notes": ["The remaining notes are on the crystal's structure and ground state.", "Another structure of this formula, one from Alexandria in space group C2/m too but with its atoms arranged differently, lies 21 meV per atom below the crystal."]}, "run_times": {"this_property": ["Our DFT code, r²SCAN single point with Bader charges (9 atoms, 480 k-points): 31 s on 16 vCPUs (Intel Xeon)."]}}